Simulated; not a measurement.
{"formula": "LiN3", "space_group": "C2/m", "property": "cell", "units": {"volume": "Å³ per atom", "a": "Å", "b": "Å", "c": "Å", "β": "degrees"}, "notes": ["A calculated cell leaves out zero-point and thermal expansion, unless its method names them.", "The starting structure is a calculated one from the Materials Project, with 4 atoms in the primitive cell.", "A method without structure_from relaxed the crystal itself. Its time sums all of its runs on this crystal, with any search of magnetic orders. A method with structure_from starts from that ground state, whose runs its time leaves out, and so does one with relaxed_again_from, which then relaxes the crystal by its own method. Runs on elements and free atoms, which many crystals share, are mostly left out too. Machines differ, so like runs' times can differ severalfold. K-points are counted before symmetry."], "calculated": {"the local density approximation": [{"method": "LDA", "program": "our DFT code", "values": {"volume": 9.75, "a": 5.314, "b": 3.206, "c": 4.692, "β": 102.64}, "vCPU_hours": 0.028, "longest_run": "Our DFT code, LDA single point with band energies (4 atoms, 256 k-points, bands at 371 k-points): 5 s on 4 vCPUs (AMD EPYC)"}], "GGAs": [{"method": "AM05", "program": "VASP 6.6.1", "values": {"volume": 11.18, "a": 5.635, "b": 3.35, "c": 4.957, "β": 107.1}}, {"method": "BLYP", "program": "our DFT code", "values": {"volume": 11.85, "a": 5.803, "b": 3.393, "c": 5.14, "β": 110.53}, "vCPU_hours": 0.03, "longest_run": "Our DFT code, BLYP relaxation (4 atoms, 196 k-points, 10 steps): 5 s on 4 vCPUs (AMD EPYC)"}, {"method": "PBE", "program": "our DFT code", "values": {"volume": 11.41, "a": 5.697, "b": 3.363, "c": 5.012, "β": 108.13}, "vCPU_hours": 0.027, "longest_run": "Our DFT code, PBE relaxation (4 atoms, 196 k-points, 9 steps): 5 s on 4 vCPUs (AMD EPYC)"}, {"method": "PBEsol", "program": "our DFT code", "values": {"volume": 10.63, "a": 5.513, "b": 3.299, "c": 4.839, "β": 104.92}, "vCPU_hours": 0.028, "longest_run": "Our DFT code, PBEsol relaxation (4 atoms, 196 k-points, 8 steps): 4 s on 4 vCPUs (AMD EPYC)"}, {"method": "revPBE", "program": "our DFT code", "values": {"volume": 12.31}, "vCPU_hours": 0.033, "longest_run": "Our DFT code, revPBE relaxation (4 atoms, 196 k-points, 9 steps): 5 s on 4 vCPUs (AMD EPYC)", "notes_on_the_results": {"notes": ["Its relaxed structure has space group R-3m."]}}, {"method": "RPBE", "program": "our DFT code", "values": {"volume": 12.43}, "vCPU_hours": 0.033, "longest_run": "Our DFT code, RPBE relaxation (4 atoms, 196 k-points, 10 steps): 5 s on 4 vCPUs (AMD EPYC)", "notes_on_the_results": {"notes": ["Its relaxed structure has space group R-3m."]}}, {"method": "PBEsol, at 300 K with vibrations, on the crystal relaxed again in that", "program": "Our DFT code; the learned potential PET-OMAD; the learned potential PET-MAD; the learned potential PET-OMat", "relaxed_again_from": "r²SCAN", "calculation": "quasi-harmonic phonons", "notes": ["Learned potentials only chose its wavevectors and screened its stability."], "caution": "Some of these results are doubtful; see the notes after them.", "values": {"volume": 11.27}, "details": {"volume": "and 10.62 without them"}, "vCPU_hours": 0.93, "longest_run": "Our DFT code, PBEsol single point (16 atoms, 242 k-points): 15 s on 4 vCPUs (AMD EPYC)", "notes_on_the_results": {"notes": ["In DFT the crystal is stable at the wavevectors that were calculated, near the volume that zero-point motion gives it. It is stable throughout the zone in the learned potential PET-OMAD, on a structure that the potential relaxed and DFT didn't. But in the learned potentials PET-MAD and PET-OMat, which relax the structure in place of DFT, the crystal has imaginary modes of 54i and 52i cm⁻¹ at rest or under a slight strain."]}}], "GGAs with dispersion forces": [{"method": "BEEF-vdW", "program": "VASP 6.6.1", "values": {"volume": 11.56, "a": 5.741, "b": 3.363, "c": 5.068, "β": 109.11}}, {"method": "optB86b-vdW", "program": "VASP 6.6.1", "values": {"volume": 10.69, "a": 5.538, "b": 3.282, "c": 4.87, "β": 104.86}}, {"method": "optB88-vdW", "program": "VASP 6.6.1", "values": {"volume": 10.72, "a": 5.542, "b": 3.286, "c": 4.878, "β": 105.08}}, {"method": "PBE+D3", "program": "our DFT code", "values": {"volume": 10.81, "a": 5.552, "b": 3.295, "c": 4.925, "β": 106.3}, "vCPU_hours": 0.026, "longest_run": "Our DFT code, PBE+D3 relaxation (4 atoms, 196 k-points, 8 steps): 5 s on 4 vCPUs (AMD EPYC)"}, {"method": "rev-vdW-DF2", "program": "VASP 6.6.1", "values": {"volume": 10.72, "a": 5.538, "b": 3.29, "c": 4.868, "β": 104.87}}, {"method": "revPBE+D3", "program": "our DFT code", "values": {"volume": 10.93, "a": 5.569, "b": 3.294, "c": 4.98, "β": 106.85}, "vCPU_hours": 0.029, "longest_run": "Our DFT code, revPBE+D3 relaxation (4 atoms, 196 k-points, 10 steps): 5 s on 4 vCPUs (AMD EPYC)"}, {"method": "rVV10", "program": "VASP 6.6.1", "values": {"volume": 10.7, "a": 5.531, "b": 3.292, "c": 4.865, "β": 104.95}}, {"method": "vdW-DF-cx", "program": "VASP 6.6.1", "values": {"volume": 10.81, "a": 5.554, "b": 3.303, "c": 4.88, "β": 104.92}}, {"method": "vdW-DF2", "program": "VASP 6.6.1", "values": {"volume": 11.29, "a": 5.654, "b": 3.346, "c": 4.984, "β": 106.68}}, {"method": "vdW-DF3-opt2", "program": "VASP 6.6.1", "values": {"volume": 10.55, "a": 5.502, "b": 3.274, "c": 4.834, "β": 104.31}}], "meta-GGAs": [{"method": "LAK", "program": "VASP 6.6.1", "values": {"volume": 10.73, "a": 5.546, "b": 3.302, "c": 4.843, "β": 104.64}}, {"method": "MS2", "program": "VASP 6.6.1", "values": {"volume": 10.68, "a": 5.543, "b": 3.295, "c": 4.854, "β": 105.43}}, {"method": "r²SCAN", "program": "our DFT code", "values": {"volume": 10.69, "a": 5.541, "b": 3.296, "c": 4.849, "β": 105.03}, "vCPU_hours": 0.047, "longest_run": "Our DFT code, r²SCAN relaxation (4 atoms, 196 k-points, 8 steps): 8 s on 4 vCPUs (AMD EPYC)"}, {"method": "r²SCAN", "program": "VASP 6.6.1", "values": {"volume": 10.72, "a": 5.549, "b": 3.298, "c": 4.853, "β": 105.03}}, {"method": "r²SCAN+D3", "program": "our DFT code", "values": {"volume": 10.47, "a": 5.488, "b": 3.268, "c": 4.827, "β": 104.59}, "vCPU_hours": 0.037, "longest_run": "Our DFT code, r²SCAN+D3 single point (4 atoms, 1,008 k-points): 8 s on 4 vCPUs (AMD EPYC)"}, {"method": "r²SCAN+D4", "program": "our DFT code", "values": {"volume": 10.53, "a": 5.508, "b": 3.278, "c": 4.826, "β": 104.76}, "vCPU_hours": 0.03, "longest_run": "Our DFT code, r²SCAN+D4 relaxation (4 atoms, 196 k-points, 7 steps): 5 s on 4 vCPUs (AMD EPYC)"}, {"method": "r²SCAN+rVV10", "program": "our DFT code", "values": {"volume": 10.41, "a": 5.484, "b": 3.262, "c": 4.802, "β": 104.15}, "vCPU_hours": 0.046, "longest_run": "Our DFT code, r²SCAN+rVV10 single point (4 atoms, 196 k-points, spin-polarised): 13 s on 4 vCPUs (AMD EPYC 7R43)"}, {"method": "SCAN", "program": "VASP 6.6.1", "values": {"volume": 10.57, "a": 5.513, "b": 3.286, "c": 4.825, "β": 104.59}}, {"method": "r²SCAN, at 300 K with vibrations", "program": "Our DFT code; the learned potential PET-OMAD; the learned potential PET-MAD; the learned potential PET-OMat", "structure_from": "r²SCAN", "calculation": "quasi-harmonic phonons", "notes": ["Learned potentials only chose its wavevectors and screened its stability."], "caution": "Some of these results are doubtful; see the notes after them.", "values": {"volume": 11.28}, "details": {"volume": "and 10.69 without them"}, "vCPU_hours": 1.2, "longest_run": "Our DFT code, r²SCAN single point (12 atoms, 392 k-points): 12 s on 4 vCPUs (AMD EPYC)", "notes_on_the_results": {"notes": ["In DFT the crystal is stable at the wavevectors that were calculated, near the volume that zero-point motion gives it. It is stable throughout the zone in the learned potential PET-OMAD, on a structure that the potential relaxed and DFT didn't. But in the learned potentials PET-MAD and PET-OMat, which relax the structure in place of DFT, the crystal has imaginary modes of 54i and 52i cm⁻¹ at rest or under a slight strain."]}}], "hybrid functionals": [{"method": "B3LYP", "program": "our DFT code", "values": {"volume": 11.35, "a": 5.673, "b": 3.378, "c": 4.984, "β": 108.11}, "vCPU_hours": 0.12, "longest_run": "Our DFT code, B3LYP relaxation (4 atoms, 75 k-points, 8 steps): 13 s on 16 vCPUs (Intel Xeon)"}, {"method": "HSE06", "program": "our DFT code", "values": {"volume": 11.03, "a": 5.616, "b": 3.343, "c": 4.913, "β": 106.91}, "vCPU_hours": 0.16, "longest_run": "Our DFT code, HSE06 relaxation (4 atoms, 75 k-points, 8 steps): 16 s on 16 vCPUs (AMD EPYC)"}, {"method": "HSE06+D3", "program": "our DFT code", "values": {"volume": 10.52, "a": 5.496, "b": 3.28, "c": 4.841, "β": 105.47}, "vCPU_hours": 0.13, "longest_run": "Our DFT code, r²SCAN+rVV10 single point (4 atoms, 196 k-points, spin-polarised): 13 s on 4 vCPUs (AMD EPYC 7R43)"}, {"method": "HSEsol", "program": "our DFT code", "values": {"volume": 10.46, "a": 5.49, "b": 3.283, "c": 4.803, "β": 104.88}, "vCPU_hours": 0.23, "longest_run": "Our DFT code, HSEsol relaxation (4 atoms, 75 k-points, 5 steps): 32 s on 16 vCPUs (AMD EPYC)"}, {"method": "PBE0", "program": "our DFT code", "values": {"volume": 10.99, "a": 5.605, "b": 3.342, "c": 4.901, "β": 106.67}, "vCPU_hours": 0.14, "longest_run": "Our DFT code, PBE0 relaxation (4 atoms, 75 k-points, 9 steps): 15 s on 16 vCPUs (Intel Xeon)"}, {"method": "r²SCAN0", "program": "our DFT code", "values": {"volume": 10.54, "a": 5.512, "b": 3.292, "c": 4.808, "β": 104.86}, "vCPU_hours": 0.16, "longest_run": "Our DFT code, r²SCAN0 relaxation (4 atoms, 75 k-points, 8 steps): 16 s on 16 vCPUs (AMD EPYC)"}, {"method": "r²SCANh", "program": "our DFT code", "values": {"volume": 10.65, "a": 5.533, "b": 3.296, "c": 4.838, "β": 105.07}, "vCPU_hours": 0.12, "longest_run": "Our DFT code, r²SCANh relaxation (4 atoms, 75 k-points, 6 steps): 12 s on 16 vCPUs (Intel Xeon)"}], "quantum Monte Carlo and coupled clusters": [{"method": "AFQMC", "program": "Our DFT code; VASP 6.6.1", "structure_from": "r²SCAN", "calculation": "AFQMC on the volume", "qualified_as": {"volume": "in a supercell of 12 atoms, carried to the infinite crystal by the RPA"}, "uncertainty_of_the_calculation": {"volume": 0.18}, "notes": ["Our DFT code calculated the energy by auxiliary-field quantum Monte Carlo (AFQMC) at 9.67, 10.69 and 11.82 Å³ per atom, in a supercell of 12 atoms at one k-point, with a basis made from PBEsol's orbitals. VASP carried it to the infinite crystal by the random-phase approximation (RPA) on Hartree–Fock orbitals. The cell's shape changes as it does under a slight pressure in r²SCAN. At each volume, r²SCAN relaxed the atoms."], "values": {"volume": 10.58}}]}, "without_a_value": [{"methods": ["revTPSS in VASP"], "why": "Our set-up doesn't run it."}, {"methods": ["OFR2 in VASP"], "why": "Our set-up doesn't run it."}]}